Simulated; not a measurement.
{"formula": "Ba2Sr3CaMg2Si4O16", "space_group": "P3m1", "property": "large polarons", "method": {"name": "r²SCAN, by Fröhlich's model and Feynman's solution of it, from the band masses, the Born charges and the vibrations at Γ", "program": "dft", "known_error": "In our tests on six simple semiconductors and halides, the electrons' coupling lay within 20% of the value that follows from measurements in five (listed by Devreese, arXiv:cond-mat/0004497) and was half of it in CuCl (whose measured phonon we took from memory), and holes, edges of d or f bands and compounds of Pb, Bi or Po weren't tested."}, "notes": ["But for a few atoms, the crystal's cell is nearly 2 copies of a smaller one. The smaller cell's bands and phonon branches are folded into this one's zone, so a gap may be direct, or a state or mode lie at Γ, only by that folding.", "Masses are in electron masses, at the polar phonons' energy from each band edge, and α is the Fröhlich coupling. The model leaves out short-range forces, which can trap a carrier whatever its α.", "The remaining notes are on the crystal's structure and ground state.", "The gap in r²SCAN is typically 20 to 30% too narrow, by our tests."], "caution": "Some of these results are doubtful; see the notes after them.", "structure": {"cell": {"a": 5.48, "c": 13.924}, "sites": [["Ba", "1a", 0, 0, 0], ["Ba", "1a", 0, 0, 0.4973], ["Sr", "1b", "1/3", "2/3", 0.1703], ["Sr", "1b", "1/3", "2/3", 0.6682], ["Sr", "1c", "2/3", "1/3", 0.8289], ["Ca", "1c", "2/3", "1/3", 0.3314], ["Mg", "1a", 0, 0, 0.2506], ["Mg", "1a", 0, 0, 0.7471], ["Si", "1b", "1/3", "2/3", 0.3853], ["Si", "1b", "1/3", "2/3", 0.8843], ["Si", "1c", "2/3", "1/3", 0.1157], ["Si", "1c", "2/3", "1/3", 0.6093], ["O", "1b", "1/3", "2/3", 0.5], ["O", "1b", "1/3", "2/3", 0.9991], ["O", "1c", "2/3", "1/3", 0.0006], ["O", "1c", "2/3", "1/3", 0.4935], ["O", "3d", 0.175, 0.825, 0.3382], ["O", "3d", 0.1748, 0.8252, 0.8369], ["O", "3d", 0.8248, 0.1752, 0.163], ["O", "3d", 0.8248, 0.1752, 0.6573]], "relaxed_in": "r²SCAN", "starting_structure": "a calculated one from the Materials Project"}, "values": {"electron_frohlich_coupling": null, "electron_polaron_binding_meV": null, "electron_polaron_mass_m_e": null, "hole_frohlich_coupling": null, "hole_polaron_binding_meV": null, "hole_polaron_mass_m_e": null, "mean_longitudinal_polar_phonon_meV": null}, "ground_state": {"method": "r²SCAN", "program": "dft", "energy_above_hull_meV_per_atom": 7, "magnetic_order": "none"}, "notes_on_the_results": {"notes": ["A vibration at Γ is imaginary, at 136i cm⁻¹, so the crystal would distort. That vibration's kinetic energy is 100% O.", "ε∞ is 3.15. What follows is for the undistorted crystal, and leaves out any vibration that stays imaginary with the long wave's own field. By the others, 1/ε∞ − 1/ε₀, as a mean over directions, is 0.275. The longitudinal polar modes that screen most lie between 12 and 124 meV. One mean stands for them only roughly. Of all this, only ε∞ counts as a value.", "Electrons: the conductivity mass is 0.43, and α uses ⟨√m⟩² = 0.44. Summed over the polar modes, α is 3.48, and with a mean phonon of 43 meV the length √(ħ/2mω) is 14.2 Å. The polaron is bound by 158 meV, and its mass is 0.95. None of these numbers for the electrons counts as a value, since the crystal would distort.", "Holes: the conductivity mass is 3.0, and α uses ⟨√m⟩² = 3.6. Summed over the polar modes, α is 10.16, and with a mean phonon of 43 meV the length √(ħ/2mω) is 5.0 Å. The polaron is bound by 593 meV, and its mass is 770. With the band's anisotropy, the coupling is taken to add to the polaron's mass as α = 11.82 would in a round band. By direction and band, the masses run from about 1.5 to 6.8 or more, so one mass stands for them only roughly. The polaron's binding and mass are unsure, since so strongly coupled a carrier may well trap itself and hop, which a large polaron's model doesn't describe. Another valley, 0.06 eV further from the gap, is left out. None of these numbers for the holes counts as a value, since the crystal would distort."]}, "run_times": {"this_property": ["r²SCAN DFPT Γ-point phonons, permittivity and Born charges with their ground state (28 atoms, 36 k-points, further k-points of its own for the field's response): 1.8 min on 16 vCPUs (Intel Xeon).", "r²SCAN single point with band energies, 2 runs (28 atoms, 36 k-points): 26 s (bands at 70 k-points) and 35 s (bands at 56 k-points) on 16 vCPUs (Intel Xeon).", "r²SCAN single point with band energies, 3 runs (28 atoms, 36 k-points): from 25 s (bands at 3 k-points) to 34 s (bands at 12 k-points) on 4 vCPUs (Intel Xeon), summing to 92 s.", "Together these used 51 vCPU-minutes."]}}